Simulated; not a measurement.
{"subject": "Segregation of F to the coincidence interface of Mo(001) with TiN(001)", "series": ["Guests at the coincidence interface of Mo(001) with TiN(001), in which the guest changes", "F at the interfaces of Mo (bcc), in which the other material or the faces that meet changes"], "method": "Plane-wave PAW r²SCAN, at a cutoff of 570 eV, with no spin–orbit coupling, zero-point energy or entropy. The periodic cell has 146 sites and one guest for every 0.79 nm² of the interface, 8.9 Å from its images. Its size is fixed, and its second interface, whose atoms are held, is 15.0 Å away across the Mo. The learned potential PET-MAD proposed forms at the interface from 74 starts. r²SCAN relaxed 10 of those forms, mostly the likeliest to be lowest. The perfect crystal, in a cell of 128 sites, was searched likewise. The starts had the guest both on sites and in holes, and an atom that it replaces goes to the perfect crystal. The interface has more symmetry than the whole cell, so some of the forms that were relaxed may be near copies. Only the lowest of any that match is listed. A guest beside a vacancy wasn't tried, and a large one may lie lower there. Nor was it tried on the sites of the TiN or inside that, where it may lie lower. Relaxations ran to 0.015 eV/Å, looser than the program's default, on 5 k-points with a Gaussian smearing of 0.25 eV. Each energy is a single point on 33 k-points, at a smearing of 0.15 eV, with a search for lower electronic states, extrapolated to no smearing. In those the program solves a few k-points and interpolates to the rest, which isn't its default, and the search's trials take a coarser mesh. The other cells' meshes are about as dense. The other methods are such single points on r²SCAN's lowest structures, scaled to their own volume of Mo: PBEsol (510 eV, lengths × 0.9932) and RPBE (510 eV, lengths × 1.008). Neighbours are an element's atoms up to 1.25 times as far as its nearest. A segregation energy is a form's energy less that of the guest's lowest form in the perfect crystal, so a negative one means that the interface binds it. Whether the guest would dissolve or precipitate isn't tested.", "known_errors": "In our tests on 6 cases at interfaces, twice the area moved the lowest segregation energy by 0.04 eV on average (8% of the mean size, and at most 0.11 eV), and the change in the work of separation by 0.07 eV on average (8% of the mean size, and at most 0.18 eV). Harder searches on other potentials found a form over 0.05 eV lower, in the bulk or at the interface, in none of 20 random cases, and on the faces in 4 of 20. None of those tests had a compound wire or SiO2. ", "lab_check": "Too few measurements could be compared to pass or fail our segregation energies at interfaces. Against the only one, a loosely measured enthalpy at Al's interface with Al₂O₃, r²SCAN bound the guest too weakly, by 57% of the measured size.", "clean_interface": {"method": "r²SCAN", "surface_cells_of_wire_and_partner": [8, 9], "angle_between_their_shortest_lattice_vectors_deg": 45.0, "wire_strain_percent": 0, "partner_principal_strains_percent": [-0.7, -0.7], "wire_thickness_A": 15.0, "partner_thickness_A": 8.7, "wire_atoms_in_a_full_layer": 8, "wire_atoms_added_at_the_interface": 2, "wires_outer_layers": [{"atoms": 10, "spacing_from_the_partners_first_layer_A": 2.23}], "pairs_across_the_interface": {"Mo-N": {"shortest_A": 2.03, "within_2.7_A": {"pairs_per_nm2": 11.3, "mean_A": 2.19}}, "Mo-Ti": {"shortest_A": 2.56, "within_3.77_A": {"pairs_per_nm2": 46.6, "mean_A": 3.04}}}, "work_of_separation_J_m2": 2.38, "parted_face": "The faces keep the interface's own arrangement or number of atoms, so they aren't both perfect.", "work_of_adhesion_against_a_perfect_face_J_m2": 2.26, "work_of_parting_one_layer_within_the_wire_J_m2": 4.89, "found_by": "learned potentials' searches over translations and the number of the wire's atoms, with the lowest forms relaxed in r²SCAN. The orientation and termination were chosen, and the interface was kept sharp."}, "in_the_perfect_crystal": [{"form": "in place of Mo", "r²SCAN": {"site_without_the_guest": {"neighbours": "14 Mo at a mean 2.91 Å", "Voronoi_volume_A3": 15.6}, "guest_off_that_site_A": 1.08, "guest_to_neighbours_A": {"Mo": [2.16, 2.32, 2.32, 2.33, 2.33]}, "guest_Voronoi_volume_A3": 14.8, "largest_move_of_the_host_A": 0.09, "guest_Bader_charge_e": -0.79}}, {"form": "interstitial", "r²SCAN": {"nearest_site_of_the_clean_cell_A": 1.76, "guest_to_neighbours_A": {"Mo": [2.03, 2.03, 2.03, 2.03]}, "guest_Voronoi_volume_A3": 11.0, "largest_move_of_the_host_A": 0.28, "guest_Bader_charge_e": -0.82, "above_the_lowest_eV": 0.34}}], "at_the_interface": [{"form": "in place of Mo, 0.9 Å from the plane", "r²SCAN": {"site_without_the_guest": {"neighbours": "1 Ti at a mean 2.56 Å, 9 Mo at a mean 2.73 Å and 4 N at a mean 3.54 Å", "Voronoi_volume_A3": 15.3}, "guest_off_that_site_A": 1.11, "guest_to_neighbours_A": {"Ti": [2.11], "Mo": [2.32, 2.33, 2.64], "N": [2.59, 2.6, 3.19, 3.2]}, "guest_Voronoi_volume_A3": 15.7, "largest_move_of_the_host_A": 0.35, "guest_Bader_charge_e": -0.82, "segregation_energy_eV": -3.94}}, {"form": "interstitial, 0.5 Å from the plane", "r²SCAN": {"nearest_site_of_the_clean_cell_A": 1.62, "guest_to_neighbours_A": {"Mo": [2.01, 2.23], "Ti": [2.04], "N": [2.26, 2.73]}, "guest_Voronoi_volume_A3": 13.2, "largest_move_of_the_host_A": 0.51, "guest_Bader_charge_e": -0.81, "segregation_energy_eV": -2.98}}, {"form": "in place of Mo, 0.8 Å from the plane (the tightest site)", "r²SCAN": {"site_without_the_guest": {"neighbours": "1 N at a mean 2.03 Å and 4 Mo at a mean 2.58 Å", "Voronoi_volume_A3": 15.1}, "guest_off_that_site_A": 1.46, "guest_to_neighbours_A": {"Ti": [2.08], "Mo": [2.16, 2.21, 2.52], "N": [2.56, 2.79, 2.96, 3.15]}, "guest_Voronoi_volume_A3": 14.1, "largest_move_of_the_host_A": 0.46, "guest_Bader_charge_e": -0.82, "segregation_energy_eV": -2.86}}, {"form": "interstitial, 0.7 Å from the plane", "r²SCAN": {"nearest_site_of_the_clean_cell_A": 1.71, "guest_to_neighbours_A": {"Ti": [2.07], "Mo": [2.2, 2.24, 2.26, 2.69], "N": [2.61, 2.62, 2.97, 3.07]}, "guest_Voronoi_volume_A3": 12.3, "largest_move_of_the_host_A": 0.62, "guest_Bader_charge_e": -0.84, "segregation_energy_eV": -2.43}}, {"form": "in place of Mo, 1.3 Å from the plane (the roomiest site)", "r²SCAN": {"site_without_the_guest": {"neighbours": "1 N at a mean 2.35 Å, 9 Mo at a mean 3.00 Å and 4 Ti at a mean 3.19 Å", "Voronoi_volume_A3": 17.7}, "guest_off_that_site_A": 0.53, "guest_to_neighbours_A": {"Mo": [2.32, 2.32, 2.33, 2.33], "N": [2.96]}, "guest_Voronoi_volume_A3": 16.9, "largest_move_of_the_host_A": 0.12, "guest_Bader_charge_e": -0.76, "segregation_energy_eV": -1.73}}], "lowest_form": {"segregation_energy_eV": {"r²SCAN": -3.94, "PBEsol": -3.68, "RPBE": -3.63}, "agreement": "The methods agree on the sign. In r²SCAN, PBEsol and RPBE the interface binds the guest. They span 0.31 eV, or 8% of the largest."}, "cohesion": {"method": "The cell is parted between its two materials by 13 Å of vacuum, with a dipole correction, and relaxed. The change in the work of separation is the guest's energy on the faces less that in its lowest form at the interface (Rice and Wang's measure), so a positive one strengthens it and a negative one embrittles it. This is ideal brittle parting, with no plasticity, and it matters only as far as the guest gathers there. r²SCAN relaxed 8 of the potential's forms on the faces. Some places that would also draw an added Mo atom out of the perfect crystal aren't counted for an added guest. The two materials stay joined at the cell's second interface.", "lab_check": "This sort missed its lab check, of the sign of a guest's effect on adhesion. With the guest in the lowest form that counted on either face, r²SCAN (in some cases r²SCAN+rVV10) had the right sign in 12 of 13 cases where it lowers a measured adhesion, and in 6 of 11 where it raises one (3 of 11 before we found values on oxides' faces unsound, and stopped counting them). With the guest kept on the wire's face those were 9 of 13 and 9 of 11. Most of the measurements are loose, and a bare face can be far more reactive than a real one.", "with_the_guest_on_the_face_of_the_wire": {"form": "added, 2.0 Å beyond the outermost plane of the face of Mo", "r²SCAN": {"guest_to_neighbours_A": {"Mo": [1.89]}, "largest_move_of_the_host_A": 0.09, "guest_Bader_charge_e": -0.69, "change_in_work_function_eV": 0.99, "segregation_energy_eV": -5.95}, "change_in_work_of_separation_eV_per_guest": {"r²SCAN": -2.01, "PBEsol": -2.23, "RPBE": -2.35}, "at_this_coverage": {"r²SCAN": {"J_m2": -0.41, "percent_of_the_clean_work": -17.0}}, "agreement": "The methods agree on the sign. In r²SCAN, PBEsol and RPBE it lowers the work of separation of the interface. They span 0.34 eV, or 14% of the largest."}, "with_the_guest_on_the_face_of_the_other_material": {"form": "added, 2.0 Å beyond the outermost plane of the face of TiN", "r²SCAN": {"guest_to_neighbours_A": {"Ti": [1.81]}, "largest_move_of_the_host_A": 0.37, "guest_Bader_charge_e": -0.69, "change_in_work_function_eV": 0.81, "segregation_energy_eV": -5.69}, "change_in_work_of_separation_eV_per_guest": {"r²SCAN": -1.75, "PBEsol": -1.79, "RPBE": -1.96}, "at_this_coverage": {"r²SCAN": {"J_m2": -0.35, "percent_of_the_clean_work": -14.8}}, "agreement": "The methods agree on the sign. In r²SCAN, PBEsol and RPBE it lowers the work of this parting, which isn't the easiest. They span 0.21 eV, or 11% of the largest."}}, "structure": {"about": "The lowest form at the interface, relaxed in r²SCAN, in Å, from the guest outwards. The interface is normal to z.", "cell": [[6.301, 6.301, 0.0], [-6.301, 6.301, 0.0], [-0.391, -0.391, 23.641]], "atoms": "F 0.00 0.00 0.00; Ti -0.46 0.46 2.01; Mo 2.26 0.46 -0.24; Mo -0.46 -2.27 -0.24; N -0.46 -1.68 1.92; N 1.68 0.45 1.94; Mo 1.17 -1.18 -2.04; Ti 1.59 -1.60 2.14; Mo 1.16 2.12 -2.01; Mo -2.13 -1.16 -2.00; N -2.57 0.45 1.83; N -0.46 2.57 1.85; Mo -0.48 3.30 -0.31; Mo -3.31 0.48 -0.32; Mo -2.10 2.09 -1.99; Mo -0.48 0.47 -3.55; Ti -2.50 -1.58 2.08; Ti 1.58 2.50 2.10; Mo 1.75 -3.58 0.10; Mo 3.58 -1.75 0.11; Ti -2.50 2.49 2.06; N -0.46 0.46 4.10; Ti 3.80 0.46 2.08; Ti -0.46 -3.80 2.08; Ti -0.46 -1.65 4.15; Mo 2.63 0.48 -3.60; Mo -0.48 -2.64 -3.60; Mo 3.61 2.69 0.11; Ti 1.64 0.46 4.17; N 1.65 -3.74 2.13; N 3.74 -1.65 2.14; N 1.65 -1.65 4.19; Mo 1.78 4.52 0.09; Ti -2.55 0.46 4.12; Ti -0.46 2.55 4.14; Mo 4.36 -0.98 -2.14; Mo 0.98 -4.36 -2.15; N -2.56 -3.74 2.13; Mo -0.48 3.58 -3.59; Mo -3.58 0.48 -3.59; N -2.56 -1.64 4.14; N 1.64 2.56 4.17; Ti -0.46 4.71 2.07; Ti -4.71 0.46 2.08; Mo 2.67 -2.67 -3.55; Mo 4.37 1.93 -2.14; N -4.66 -1.65 2.11; Mo 1.10 -1.10 -5.19; N -2.55 2.56 4.16; N -0.46 -3.74 4.18; N 3.74 0.45 4.19; Mo 1.09 2.04 -5.18; Mo -2.04 -1.10 -5.19; Mo 2.67 3.63 -3.54; Mo 0.98 5.32 -2.15; Ti 1.65 -3.75 4.17; Ti 3.75 -1.65 4.17; Mo 5.82 0.47 -0.32; Mo -2.04 2.04 -5.18; Ti -2.56 -3.75 4.15; N -0.46 -5.85 1.99; N -4.65 0.45 4.17; N -0.46 4.65 4.19; Ti -0.47 0.45 6.24; Ti -4.66 -1.65 4.14; N -0.45 -1.64 6.28; N 1.64 0.46 6.29; Ti 1.67 -1.64 6.31; Mo -0.48 0.47 -6.72; Mo 4.24 -1.12 -5.19; N -2.56 0.47 6.27; N -0.46 2.56 6.28; Mo 1.11 -4.24 -5.20; Mo 5.82 0.47 -3.69; Ti -2.57 -1.65 6.29; Ti 1.66 2.58 6.29; Mo 4.24 2.06 -5.20; Ti -0.46 -5.85 4.22; Mo 2.67 0.47 -6.74; Mo -0.47 -2.67 -6.75; Ti -2.56 2.59 6.32; Ti -0.48 -3.72 6.30; Ti 3.74 0.44 6.36; Mo 1.11 5.19 -5.20; N 1.64 -3.74 6.29; N 3.75 -1.64 6.33; Mo -0.47 3.61 -6.74; Mo -3.62 0.47 -6.75; Mo 2.68 -2.69 -6.73; N -2.56 -3.76 6.31; Ti -4.64 0.44 6.30; Ti -0.47 4.65 6.35; N -4.67 -1.64 6.31; Mo 2.68 3.62 -6.72; N -0.47 0.45 8.46; Mo 1.10 -1.11 -8.36; Ti 1.58 0.51 8.36; Ti -0.44 -1.63 8.37; N -0.46 -5.84 6.29; Mo 1.10 2.04 -8.35; Mo -2.04 -1.11 -8.38; Ti -0.41 2.50 8.36; Ti -2.55 0.48 8.37; N 1.66 -1.66 8.47; N -2.55 -1.63 8.26; Mo -2.05 2.03 -8.36; Mo 5.83 0.47 -6.77; N 1.67 2.59 8.45; N -2.58 2.58 8.47; N -0.47 -3.70 8.46; Ti 1.60 -3.78 8.36; N 3.73 0.43 8.57; Ti 3.75 -1.63 8.46; Mo 4.25 -1.11 -8.31; Mo 1.11 -4.26 -8.36; Mo 4.26 2.05 -8.35; Ti -2.55 -3.79 8.46; N -4.63 0.45 8.46; N -0.49 4.65 8.57; Ti -4.71 -1.63 8.46; Mo 1.11 5.19 -8.35; Mo -0.47 0.46 -9.90; Ti -0.39 -5.77 8.33; Mo 2.67 0.47 -9.89; Mo -0.47 -2.68 -9.91; Mo -0.46 3.60 -9.89; Mo -3.61 0.46 -9.91; Mo 2.67 -2.70 -9.90; Mo -0.80 0.13 10.62; Mo 2.69 3.62 -9.90; Mo 2.53 -0.04 10.66; Mo -0.81 -3.19 10.61; Mo -0.96 3.45 10.66; Mo 2.20 3.11 10.60; Mo 2.46 -2.92 10.62; Mo -4.11 0.11 10.61; Mo 5.85 0.47 -9.89; Mo 1.09 -1.11 -11.54; Mo 1.10 2.02 -11.53; Mo -2.04 -1.12 -11.59; Mo -2.04 2.02 -11.54; Mo 5.27 -0.12 10.69; Mo 4.25 -1.12 -11.35; Mo 1.11 -4.27 -11.54; Mo 4.26 2.06 -11.50; Mo 1.13 5.19 -11.50"}, "run_times": ["relaxations with the learned potential PET-MAD, which propose the guest's sites, 3 runs (128 to 146 atoms): 80 to 405 s each on 16 vCPUs (AMD EPYC).", "r²SCAN relaxation, 21 runs (128 to 147 atoms): 215 to 2,995 s each on 8 vCPUs (AMD EPYC, Intel Xeon).", "r²SCAN relaxation, in which at least one calculation stopped for want of memory: 594 s on 8 vCPUs (AMD EPYC).", "r²SCAN relaxation, 2 runs (129 to 147 atoms): 245 to 677 s each on 16 vCPUs (AMD EPYC, Intel Xeon).", "r²SCAN single point, with a search for lower electronic states, in the DFT code, 4 runs (128 to 146 atoms): 343 to 1,313 s each on 16 vCPUs (AMD EPYC).", "PBEsol stresses of the perfect crystal, for its lattice, in the DFT code (1 atoms): 5 s on 16 vCPUs (AMD EPYC).", "PBEsol single point, with a search for lower electronic states, in the DFT code, 8 runs (128 to 147 atoms): 25 to 55 s each on one H200.", "RPBE stresses of the perfect crystal, for its lattice, in the DFT code (1 atoms): 4 s on 16 vCPUs (AMD EPYC).", "RPBE single point, with a search for lower electronic states, in the DFT code, 8 runs (128 to 147 atoms): 18 to 48 s each on one H200.", "r²SCAN single point, with a search for lower electronic states, in the DFT code, 12 runs (146 to 147 atoms): 50 to 96 s each on one H200.", "r²SCAN relaxation, 9 runs (146 to 147 atoms): 18 to 47 s each on one H200."]}